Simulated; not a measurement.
{"formula": "Hf6Co5Ni", "space_group": "Immm", "property": "orbital make-up of the electronic states", "method": {"name": "r²SCAN, with Löwdin's projections of the states", "program": "our DFT code", "known_error": "In our tests on 61 crystals, our DFT code and VASP agreed within 0.05 eV on a centre and 1 point on a share nine times in ten, but another choice of orbitals often changes a share by 10 to 60% of itself, and typically moves a centre by 0.1 eV, or by 0.3 for an early metal's d and 0.7 for a metal's p."}, "notes": ["Our DFT code projects the states on free atoms' orbitals, made orthogonal by Löwdin's method, and our own script averages over energy, so counts and shares are approximate.", "A shell's centre is the mean energy of the middle 80% of its filled states, over all its element's atoms, and its marks are the means around their 10% and 90% points. Its count includes its share of the bonds, so a formally empty shell has one too.", "Energies are from the Fermi level, and states are counted down to −12 eV, or −17 for Hf 5d. A shell may have gaps between its marks, so its centre is a mean and needn't be a level. Weight in a distant band can pull a mark far out, and the centre too.", "Densities of states are of both spins, and are converged to about 5%, except beside narrow peaks and in dips. Those at the Fermi level are averaged over about 0.1 eV, so beside a steep edge they take in its tail.", "The rest of the states lies in shells that aren't named, such as most elements' outer s, or in no orbital, as between the atoms. Most metals' empty p shells aren't projected on, so their neighbours' counts and shares take in part of that weight.", "These states are calculated without spin–orbit coupling, which would split Hf 5d.", "The remaining notes are on the crystal's structure and ground state.", "r²SCAN puts the magnetic metals Cr, Fe and Co too low in energy beside many of their compounds, so one that has been made can seem unstable, most of all where that element is among its competing phases.", "r²SCAN can give a metal moments that are too large, or that the real one lacks, and can choose the wrong order."], "structure": {"cell": {"a": 4.483, "b": 6.327, "c": 13.452}, "sites": [["Hf", "4g", 0, 0.2504, 0], ["Hf", "8l", 0, 0.2494, 0.3335], ["Co", "2b", 0, 0.5, 0.5], ["Co", "4i", 0, 0, 0.1656], ["Co", "4j", 0.5, 0, 0.3332], ["Ni", "2c", 0.5, 0.5, 0]], "relaxed_in": "r²SCAN", "starting_structure": "a calculated one from the Alexandria database"}, "values": {"filled_shells": {"Hf 5d": {"electrons_per_atom": 3.2, "centre_eV": -2.58, "lower_mark_eV": -4.5, "upper_mark_eV": -0.6}, "Co 3d": {"electrons_per_atom": 7.8, "centre_eV": -2.47, "lower_mark_eV": -3.9, "upper_mark_eV": -1.3}, "Ni 3d": {"electrons_per_atom": 8.8, "centre_eV": -2.38, "lower_mark_eV": -3.5, "upper_mark_eV": -1.1}}, "states_at_the_fermi_level_per_eV_per_atom": 0.52, "mean_states_per_eV_per_atom_in_ranges_from_the_fermi_level": {"−1.5 to 0 eV": 0.72, "−0.3 to 0 eV": 0.6, "0 to 0.3 eV": 0.48, "0 to 1.5 eV": 0.78}, "shares_at_the_fermi_level_percent": {"Hf 5d": 53, "Co 3d": 18, "Ni 3d": 10, "the rest": 19}, "states_at_the_fermi_level_per_eV_per_atom_of_its_element": {"Hf 5d": 0.55, "Co 3d": 0.22, "Ni 3d": 0.6}}, "ground_state": {"method": "r²SCAN", "program": "our DFT code", "energy_above_hull_meV_per_atom": 34, "magnetic_order": "ferrimagnetic"}, "notes_on_the_results": {"notes": ["Within 1.5 eV of the Fermi level the density of states, per eV and atom and averaged over about 0.1 eV, is highest (1.81) at the lower end of that range. Within 1.5 eV of the Fermi level it is lowest (0.46) at −0.75 eV."]}, "run_times": {"this_property": ["Our DFT code, r²SCAN single point with density of states (12 atoms, 8×8×8 k-mesh, 16×16×16 k-mesh for the density of states, spin-polarised): 12 min on 16 vCPUs (Intel Xeon)."]}}